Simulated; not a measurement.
{"formula": "V2O3", "space_group": "R-3c", "property": "sound speeds, the Debye temperature, and rough estimates of the thermal conductivity", "method": {"name": "Christoffel's equation for sound, starting from the crystal as relaxed in LDA", "program": "dft", "run_in": "LDA", "by_quantity": ["Debye temperature, longitudinal speed of sound, transverse speed of sound: LDA, from the elastic constants"], "in_general": "The elastic constants, from strained cells in the ground state's own method, give the speeds and the Debye temperature. Cahill's model gives the conductivity of a glass, and Slack's formula a rough one for the crystal, with no scattering calculated and the anharmonicity guessed from Poisson's ratio. In our test on 51 measured crystals, with r²SCAN's elastic constants, Slack's was typically off by a factor of 2.6, either way. The ground state's own program gives the stresses. Our own scripts fit the elastic constants to them, and apply the published formulas.", "caveats": ["The ground state's runs didn't search the filling of the open d or f shell, so a state of lower energy, perhaps with a gap, may have been missed."]}, "values": {"longitudinal_sound_speed_of_a_polycrystal_in_km/s": 8.61, "shear_sound_speed_of_a_polycrystal_in_km/s": 4.51, "Debye_mean_of_the_sound_speeds_in_km/s": 4.98, "highest_sound_speed_in_any_direction_in_km/s": 9.51, "lowest_sound_speed_in_any_direction_in_km/s": 3.84, "acoustic_impedance_of_a_polycrystal_in_MRayl": 47.2, "Debye_temperature_from_the_elastic_constants_in_K": 711, "least_lattice_thermal_conductivity_at_300_K_by_Cahill's_model_in_W/(m_K)": 1.58, "lattice_thermal_conductivity_at_300_K_by_Slack's_formula_in_W/(m_K)": null}, "structure": {"cell": {"a": 4.712, "c": 14.152}, "sites": [["V", "12c", 0, 0, 0.1605], ["O", "18e", 0.3271, 0, 0.25]], "relaxed_in": "LDA", "starting_structure": "a measured one from the Crystallography Open Database"}, "notes_on_the_results": {"notes": ["Sound, from the elastic constants by the DFT code's LDA: in a polycrystal 8.61 km/s lengthwise and 4.51 in shear, from a bulk modulus of 258 GPa, a shear modulus of 111 GPa and a density of 5.49 g/cm³. Its acoustic impedance is 47.2 MRayl.", "The three waves' speeds in km/s are 8.08, 5.54 and 3.84 along a; 9.04, 5.27 and 5.27 along c. Over all directions they range from 3.84 to 9.51.", "Debye temperature: 711 K, from a mean speed of 4.98 km/s, which is over the single crystal's directions and weights the slowest waves most.", "Cahill's model gives 1.58 W/(m K) at 300 K for the conductivity that its lattice would have as a glass, which is roughly the least that it could have.", "In LDA it is a metal, whose electrons carry and scatter heat, so Slack's estimate is left out."]}, "run_times": {"this_calculation": ["LDA relaxation in a fixed cell for the elastic constants, 5 runs (10 atoms, 15×15×15 k-mesh, spin-polarised): from 60 s (4 steps) to 5.2 min (5 steps) on 16 vCPUs (Intel Xeon), summing to 18 min."]}}